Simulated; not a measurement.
{"formula": "Cs2AgBiCl6", "space_group": "Fm-3m", "property": "a U for most anions' p and metals' d shells, and the gap", "method": {"name": "ACBN0, starting from the crystal as relaxed in r²SCAN+rVV10", "program": "Octopus 16.4; Quantum ESPRESSO 7.5", "run_in": "PBEsol+U by ACBN0", "as_run": ["Octopus calculated a U, less its J, for each shell below, from its own orbitals and occupations by ACBN0, self-consistently in PBEsol, without spin or spin–orbit coupling and with no atom moved."], "by_quantity": ["band gap: PBEsol with ACBN0's U's"], "in_general": "ACBN0 gives most anions' p shells and most metals' filled or filling d shells a U, from their Hartree–Fock energy, self-consistently in PBEsol without spin–orbit coupling. Its orbitals aren't orthogonalised, which can change gaps by 1 eV. A magnet starts from its ground state's order, and its orbitals' states aren't searched. On 67 crystals, four magnetic, our tests missed measured gaps by 0.5 eV on average, and by up to 2.4. Octopus calculates the U's and the bands, and Quantum ESPRESSO checks the gap with the same U's. Our own scripts read the gaps from them."}, "notes": ["Octopus calculated a U, less its J, for each shell below, from its own orbitals and occupations by ACBN0, self-consistently in PBEsol, without spin or spin–orbit coupling and with no atom moved.", "Hubbard U: Ag 4d 3.36, Bi 5d 15.59 and Cl 3p 4.47 eV. No other shell gets one. A state counts towards a U by its share on that shell, so the U is smaller, often by half, where the shell's band mixes with another.", "The band edges were sought on the k-mesh, and at the ground state's own edges and nearest valleys."], "structure": {"cell": {"a": 10.719}, "sites": [["Cs", "8c", 0.25, 0.25, 0.25], ["Ag", "4a", 0, 0, 0], ["Bi", "4b", 0.5, 0.5, 0.5], ["Cl", "24e", 0.2486, 0, 0]], "relaxed_in": "r²SCAN+rVV10", "starting_structure": "a measured one from the Crystallography Open Database"}, "values": {"band_gap_by_ACBN0_in_eV": 2.51, "mean_U_of_the_most_electronegative_anion's_p_shell_by_ACBN0_in_eV": 4.5}, "notes_on_the_results": {"notes": ["Band gap: those U's give 2.51 eV (Quantum ESPRESSO, which checks it, gives 2.51 eV). It is indirect, and the least direct one is 3.54 eV. In plain PBEsol, on the same structure, the gap is 1.59 eV."]}, "run_times": {"this_calculation": ["Octopus, PBEsol ACBN0 self-consistent DFT+U ground state with a second run without U (10 atoms, 2×2×2 k-mesh, 46×46×46 real-space grid): 15 min on 16 vCPUs (Intel Xeon)."]}}